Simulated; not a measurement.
{"formula": "Ti2AlN", "space_group": "R3m", "property": "orbital make-up of the electronic states", "method": {"name": "r²SCAN, with Löwdin's projections of the states", "program": "our DFT code", "known_error": "In our tests on 61 crystals, our DFT code and VASP agreed within 0.05 eV on a centre and 1 point on a share nine times in ten, but another choice of orbitals often changes a share by 10 to 60% of itself, and typically moves a centre by 0.1 eV, or by 0.3 for an early metal's d and 0.7 for a metal's p."}, "notes": ["Our DFT code projects the states on free atoms' orbitals, made orthogonal by Löwdin's method, and our own script averages over energy, so counts and shares are approximate.", "A shell's centre is the mean energy of the middle 80% of its filled states, over all its element's atoms, and its marks are the means around their 10% and 90% points. Its count includes its share of the bonds, so a formally empty shell has one too.", "What a shell has below the lowest energy that is counted, as in the 2s bands of N, O and F, is left out, so its count can be short.", "Energies are from the Fermi level, and states are counted down to −12 eV. A shell may have gaps between its marks, so its centre is a mean and needn't be a level. Weight in a distant band can pull a mark far out, and the centre too.", "Densities of states are of both spins, and are converged to about 5%, except beside narrow peaks and in dips. Those at the Fermi level are averaged over about 0.1 eV, so beside a steep edge they take in its tail.", "The rest of the states lies in shells that aren't named, such as most elements' outer s, or in no orbital, as between the atoms. Most metals' empty p shells aren't projected on, so their neighbours' counts and shares take in part of that weight."], "caution": "The crystal's structure or ground state is in some doubt; see the notes after the results.", "values": {"filled_shells": {"Ti 3d": {"electrons_per_atom": 2.8, "centre_eV": -2.39, "lower_mark_eV": -5.9, "upper_mark_eV": -0.3}, "Al 3p": {"electrons_per_atom": 2.3, "centre_eV": -2.94, "lower_mark_eV": -6.7, "upper_mark_eV": -1.0}, "N 2p": {"electrons_per_atom": 4.1, "centre_eV": -5.5, "lower_mark_eV": -6.7, "upper_mark_eV": -4.4}}, "states_at_the_fermi_level_per_eV_per_atom": 0.43, "mean_states_per_eV_per_atom_in_ranges_from_the_fermi_level": {"−1.5 to 0 eV": 0.58, "−0.3 to 0 eV": 0.49, "0 to 0.3 eV": 0.39, "0 to 1.5 eV": 0.56}, "shares_at_the_fermi_level_percent": {"Ti 3d": 84, "Al 3p": 8, "N 2p": 2, "the rest": 6}, "states_at_the_fermi_level_per_eV_per_atom_of_its_element": {"Ti 3d": 0.72, "Al 3p": 0.14, "N 2p": 0.037}}, "structure": {"cell": {"a": 2.968, "c": 20.575}, "sites": [["Ti", "3a", 0, 0, 0], ["Ti", "3a", 0, 0, 0.2196], ["Al", "3a", 0, 0, 0.4425], ["N", "3a", 0, 0, 0.6105]], "relaxed_in": "r²SCAN", "starting_structure": "a calculated one from the Alexandria database"}, "ground_state": {"method": "r²SCAN", "program": "our DFT code", "energy_above_hull_meV_per_atom": 25, "magnetic_order": "none"}, "notes_on_the_results": {"notes": ["Within 1.5 eV of the Fermi level the density of states, per eV and atom and averaged over about 0.1 eV, is highest (1.20) at the upper end of that range. Within 1.5 eV of the Fermi level it is lowest (0.31) at −0.65 eV.", "The remaining notes are on the crystal's structure and ground state.", "The crystal lies 25 meV per atom above another structure of this formula, one from the Materials Project in space group P6_3/mmc."]}, "run_times": {"this_property": ["Our DFT code, r²SCAN single point with density of states (4 atoms, 14×14×14 k-mesh, 26×26×26 k-mesh for the density of states): 18 s on 16 vCPUs (AMD EPYC)."]}}